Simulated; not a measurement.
{"formula": "Ca2B6O11", "space_group": "P2_1/c", "property": "point defect", "of": {"defect": "Li on Ca's site", "site": ["Ca", "4e", 0.4157, 0.1615, 0.6406]}, "method": {"name": "HSE06 supercell at one k-point, with the atoms held where r²SCAN left them after a search in PBEsol, and corrected for its size", "program": "VASP 6.6.1, with our DFT code for the band gap and the permittivities, and pydefect 0.10.1 for the correction", "known_error": "Only two deep acceptors' levels were checked, which were 0.06 and 0.13 eV deeper than measured; it binds localised holes less deeply than our study in r²SCAN, by up to 2 eV in the widest gaps."}, "notes": ["Only the nearest neighbours are listed, so longer bonds may be left out.", "The remaining notes are on the crystal's structure and ground state.", "The gap in r²SCAN is typically 20 to 30% too narrow, by our tests."], "caution": "Some of these results are doubtful; see the notes after them.", "values": {"host_band_gap_eV": 7.52, "stable_charges": [0, -1], "further_charges_may_be_stable": true, "transition_levels": [{"charges": "0/-1", "above_valence_band_eV": 0.77, "below_conduction_band_eV": 6.75}]}, "structure": {"cell": {"a": 8.568, "b": 10.724, "c": 8.631, "beta": 111.31}, "sites": [["Ca", "4e", 0.0251, 0.0085, 0.2814], ["Ca", "4e", 0.4157, 0.1615, 0.6406], ["B", "4e", 0.0092, 0.2495, 0.9881], ["B", "4e", 0.196, 0.237, 0.3073], ["B", "4e", 0.24, 0.6157, 0.6212], ["B", "4e", 0.2852, 0.6554, 0.1006], ["B", "4e", 0.287, 0.0635, 0.9599], ["B", "4e", 0.4163, 0.08, 0.267], ["O", "4e", 0.0709, 0.1988, 0.1543], ["O", "4e", 0.0803, 0.6527, 0.6261], ["O", "4e", 0.1142, 0.6351, 0.0287], ["O", "4e", 0.1437, 0.195, 0.4448], ["O", "4e", 0.2199, 0.5506, 0.463], ["O", "4e", 0.2239, 0.1241, 0.8075], ["O", "4e", 0.326, 0.5352, 0.7647], ["O", "4e", 0.3458, 0.7264, 0.6376], ["O", "4e", 0.362, 0.1803, 0.3462], ["O", "4e", 0.3983, 0.5582, 0.1378], ["O", "4e", 0.3997, 0.1189, 0.0959]], "relaxed_in": "r²SCAN", "starting_structure": "a calculated one from the Materials Project"}, "ground_state": {"method": "r²SCAN", "program": "our DFT code", "energy_above_hull_meV_per_atom": 0, "magnetic_order": "none"}, "notes_on_the_results": {"notes": ["Charges from +1 to −1 were calculated, in a supercell of 76 atoms whose images lie 8.6 Å apart. There, at one mean-value k-point, away from Γ, VASP relaxed ten defect structures with PBEsol, and then, with r²SCAN, the best at each charge that the defect held. A relaxation stops, often at its first step in the second functional, once it is predicted to gain under 4 meV more in the first or 8 meV in the second, and that gain is counted. One that runs out of steps may have up to 50 meV left. The size correction (after Kumagai and Oba) uses a static permittivity of 6.6 to 7.3 by axis. Of two sites it is on the one that is lowest at a charge of −1, by 0.00 eV in PBEsol. Its other charges were started only there, and on another site its levels may differ.", "VASP then ran HSE06 on two of the defect's structures and on the perfect cell, with the atoms held. Those are the states that were stable in r²SCAN or might become so, and the hybrid hasn't tested any other charge. The valence-band top is the perfect cell's highest level, moved by r²SCAN's step from its k-point to the true top, and the gap of 7.5 eV is HSE06's by our DFT code.", "As the Fermi level rises through the gap, the defect's charge goes from 0 to −1. (0/−1) lies 0.77 eV above the valence-band top and 6.75 eV below the conduction-band bottom. No positive state was found to be stable in the gap (but no starting structure put a second hole into the first one's distortion).", "Counting from the valence-band top, the study from r²SCAN's energies, in the same gap, has (0/−1) at 1.73 eV. That study's energy at a charge of 0 isn't plain r²SCAN's, whose self-interaction tends to spread a carrier. The trapped hole's energy is taken from its orbital, as calculated in the same structure without that carrier.", "At a charge of −1, it has 5 O at 2.12 to 2.52 Å, where Ca had 8 O at 2.34 to 2.61 Å (of which 3 O are now 2.71 to 2.88 Å away), and lies 0.3 Å off the site. At a charge of 0, with one unpaired electron and 70% of the atoms' spin on one O, it has 6 O at 2.05 to 2.51 Å, where Ca had 8 O at 2.34 to 2.61 Å (of which 2 O are now 2.88 to 3.07 Å away), and lies 0.4 Å off the site.", "With self-interaction taken out, the study in r²SCAN traps a hole 1.73 eV from the valence-band top, at a charge of 0. Methods can differ by half an eV or more on such a carrier, even on one structure.", "HSE06 often makes so wide a gap too narrow, by a few tenths of an eV or, in the widest, by over 2 eV, so levels may lie further from one edge or both than is given, and one just inside the true gap may be missed."]}, "run_times": {"this_property": ["Our DFT code, r²SCAN single point (76 atoms, 16 k-points): 23 s on 16 vCPUs (Intel Xeon).", "Our DFT code, HSE06 single point (76 atoms, 8 k-points): 2.4 min on 32 vCPUs (Intel Xeon).", "Our DFT code, r²SCAN single point with band energies (76 atoms, 36 k-points, bands at 4 k-points): 23 s on 16 vCPUs (Intel Xeon).", "Our DFT code, r²SCAN DFPT Γ-point phonons, permittivity and Born charges with their ground state (76 atoms, 16 k-points, further k-points of its own for the field's response): 12 min on 16 vCPUs (Intel Xeon).", "pydefect, finite-size charge corrections, 20 runs: 2 to 5 s each on 4 vCPUs, summing to 63 s.", "Its runs, timed or not, include those on the perfect crystal, and the semilocal search for the defect's structures."]}}